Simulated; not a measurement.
{"formula": "Li2UZr2Se6", "space_group": "C2/m", "property": "electric field gradients and quadrupole couplings", "method": {"name": "r²SCAN", "program": "dft", "known_error": "In our tests on 74 crystals, none a known magnet or with a U, 83 quadrupole couplings lay typically 10% from the measured ones, but small ones can be far off, and in four salts with nearly degenerate d orbitals Fe's Mössbauer splittings were mostly 1.6 to 3 times too large."}, "notes": ["The gradients are for atoms at rest. Vzz is the tensor's principal value of largest size. A coupling is the size of eQVzz/h, for the isotope's tabulated quadrupole moment Q (Stone, IAEA, INDC(NDS)-0833, 2021). A site's number counts its element's sites in the structure's order.", "Spin–orbit coupling is left out, which can move the gradients at and beside U. In our tests it moved some heavy elements' by next to nothing, and Bi's in Bi₂Se₃ by over half.", "The gradients are those of the magnetic state, whose order, uneven filling of the orbitals or slight distortion can give a site a gradient or an asymmetry that the structure's symmetry forbids. Where it makes a site's atoms differ, the largest is given. An NQR line leaves out the hyperfine field of that order, which would split it.", "The remaining notes are on the crystal's structure and ground state.", "A partly filled 5f shell has several states in r²SCAN, and a calculation can end in one that is up to 0.1 eV per atom above the lowest, with another gap and another ranking of the magnetic orders. In our tests, r²SCAN's volumes for metals with moments on uranium ran from 4% too small to 7% too large.", "DFT can miss strong correlation in the 5f bands of uranium, so the real states at the Fermi level may be quite different.", "r²SCAN can give a metal moments that are too large, or that the real one lacks, and can choose the wrong order."], "caution": "Some of these results are doubtful; see the notes after them.", "structure": {"cell": {"a": 6.729, "b": 11.766, "c": 6.924, "beta": 109.02}, "sites": [["Li", "4g", 0, 0.1654, 0], ["U", "2c", 0, 0, 0.5], ["Zr", "4h", 0, 0.3349, 0.5], ["Se", "4i", 0.2671, 0, 0.2487], ["Se", "8j", 0.2442, 0.3236, 0.2522]], "relaxed_in": "r²SCAN", "starting_structure": "a calculated one from the Alexandria database"}, "values": {"sites": {"Li": {"Vzz_1e21_V_per_m2": 0.02}, "U": {"Vzz_1e21_V_per_m2": null}, "Zr": {"Vzz_1e21_V_per_m2": -1.88, "asymmetry": 0.44, "isotope": "91Zr", "quadrupole_coupling_size_MHz": 7.98, "highest_NQR_line_MHz": 2.31}, "Se1": {"Vzz_1e21_V_per_m2": -5.1, "asymmetry": 0.04}, "Se2": {"Vzz_1e21_V_per_m2": -3.26, "asymmetry": 0.78}}}, "ground_state": {"method": "r²SCAN", "program": "dft", "energy_above_hull_meV_per_atom": 36, "magnetic_order": "antiferromagnetic", "kind_of_order_is_decided_in_this_method": false}, "notes_on_the_results": {"notes": ["In 10²¹ V/m², Vzz comes out as −6.03 (asymmetry 0.82) at U. That isn't given as a value, since the f shell may be partly filled, and this calculation can't be relied on for which of its orbitals are filled.", "At Zr, Se1 and Se2, a coarser mesh of k-points may change the gradient by up to a quarter, or by 0.04 × 10²¹ V/m² where it is small.", "At Li the asymmetry comes out as 0.21, with Vzz at 77° to its shortest bond (to Se), and 7Li's coupling and highest NQR line as 0.022 and 0.011 MHz. Only Vzz is given as a value, and it shows only that the gradient is near zero, since in a metal so small a one may be mostly the k-mesh's noise.", "Where the asymmetry is near 1, Vzz's sign and axis say little.", "The remaining notes are on the crystal's structure and ground state.", "The ground state's moments on uranium are the spins alone, without the orbital moments that spin–orbit coupling brings. The real moments on uranium, and their order, may be quite different, and in many such metals they vanish.", "The magnetic order is undecided, since the lowest states are too close to rank with confidence."]}, "run_times": {"this_property": ["r²SCAN single point with electric field gradients, 2 runs (22 atoms, spin-polarised): 2.3 min (245 k-points) and 4.1 min (384 k-points) on 16 vCPUs (Intel Xeon)."]}}